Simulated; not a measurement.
{"formula": "PtSe2", "space_group": "P-3m1", "property": "the gap and the moments in a hybrid functional", "method": {"name": "a hybrid functional, starting from the crystal as relaxed in r²SCAN", "program": "dft", "settings": {"hybrid": "r2SCAN0"}, "run_in": "r²SCAN0", "as_run": ["The DFT code calculated the crystal as relaxed in r²SCAN, with no atom moved, in r²SCAN0, which has 25% exact exchange at every range, with the rest of exchange and correlation from r²SCAN."], "in_general": "Bands and any moments are made self-consistent in the hybrid from the ground state's magnetic order, with atoms held and without spin–orbit coupling. The less a crystal screens, the more exact exchange it needs. In our tests against 125 nonmagnetic solids' measured gaps, HSE06 was mostly nearer where PBE0 gave under 5 eV, which averaged 0.5 too wide. PBE0 was nearer above. Beyond 6.5 eV both fell short. The DFT code gives the levels and the moments, and our own scripts find the band edges among them."}, "notes": ["The DFT code calculated the crystal as relaxed in r²SCAN, with no atom moved, in r²SCAN0, which has 25% exact exchange at every range, with the rest of exchange and correlation from r²SCAN."], "structure": {"cell": {"a": 3.717, "c": 5.831}, "sites": [["Pt", "1a", 0, 0, 0], ["Se", "2d", "1/3", "2/3", 0.2249]], "relaxed_in": "r²SCAN", "starting_structure": "a measured one from the Crystallography Open Database"}, "values": {"band_gap_by_r²SCAN0_in_eV": 1.56}, "notes_on_the_results": {"notes": ["Band gap (r²SCAN0): 1.56 eV, indirect, from a point near k = (0.01, 0.11, 0.05) to a point near k = (0, 0.27, 0.32). The least direct gap is 1.98 eV, at a point near k = (0, 0.25, 0.27). r²SCAN's own gap is 0.55 eV, and its least direct gap is 0.86 eV. Here k is in the reciprocal axes of the conventional cell."]}, "run_times": {"this_calculation": ["r²SCAN0 single point (3 atoms, 243 k-points): 13 s on 16 vCPUs (Intel Xeon).", "r²SCAN0 single point with band energies (3 atoms, 243 k-points, bands at 4 k-points): 28 s on 16 vCPUs (Intel Xeon).", "Together these used 11 vCPU-minutes."]}}